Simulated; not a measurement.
{"what": "The passage of one Ni atom through monolayer 1H-MoS₂ with two S vacancies, one in each face and as close as they can be.", "series": ["Metals through monolayer 1H-MoS₂ with two S vacancies, one in each face and as close as they can be (the metal changes)", "Ni through monolayer 1H-MoS₂ with two S vacancies, one in each face and as close as they can be, under biaxial tension (the strain changes)", "Ni through openings in monolayer 1H-MoS₂ (the opening changes)", "Ni through sheets with two chalcogen vacancies, one in each face and as close as they can be (the sheet changes)"], "method": "Plane-wave PAW DFT in our DFT code, with a smooth cutoff about 480 eV, Gaussian smearing of 0.01 eV, a dipole correction and a search for lower electronic states at each minimum and top. Structures, and every value that names no other method, are from r²SCAN+rVV10 on Γ alone, at its own lattice constant. The values of HSE06+rVV10, rev-vdW-DF2, RPBE are single points at those structures, and not their own minima or saddles. HSE06's rVV10 has our DFT code's own fitted damping. RPBE has no dispersion. Each value under energies includes the change that r²SCAN+rVV10 gave on a Γ-centred 3×3 k-mesh. The periodic cell is neutral, with one guest, and the sheet free-standing, with no substrate, metal film or field. Energies are static, with no zero-point or thermal terms, and with collinear spin and no spin–orbit coupling.", "search": "The learned potential PET-MAD-S 1.6 proposed the structures: it dropped the atom on up to ten spots of each face (or of one, where they're alike) and put it at 16 random places in the sheet, all within 2.4 Å of the defect's middle, and relaxed 13 ways through, of which 1 had its minima relaxed in DFT. The minima and tops given here were then relaxed in r²SCAN+rVV10, with every atom free and the cell fixed, the tops by a climbing elastic band. The atom was also dropped into the widest channel in r²SCAN+rVV10 itself. The path is the lowest over all those hops, which may be joined through copies by symmetry. Hops that looked far lower than the highest weren't climbed. No path was tried on which the atom stays behind in place of one of the sheet's, so a lower route may exist.", "lab_check": "The barriers are unchecked, as we found no measured one for a metal's passage through a known opening. Against related measurements, mostly on supported sheets or bulk crystals, r²SCAN+rVV10 missed two of our marks. Taking a top under the free atom's energy plus 0.3 eV as passable, it gave 4 of 5 reported outcomes (3 of them inferred with DFT's help), but not the only one that was blocked, Au at bilayer silica. For K on graphene it gave a binding 46% (0.46 eV) stronger, and a height just over 7% lower, than those on graphite, against marks of 25% and 7%. It met our marks on 6 bond lengths in graphene's holes (1.2% off on average; 4 are EXAFS fits of N-doped carbon powders) and on adatoms' sites and magnetism (5 of 6 right, but not Co's site).", "known_errors": "The search can miss a lower path or minimum. A second one, with other random starts and twice the effort, moved 5 of 58 random cases' barriers by over 0.1 eV: one down by 0.4 eV (53%), and four up by 8 to 14%. Another learned potential led DFT to a barrier over 0.1 eV lower in 2 of 27 (by 4 to 5%), and to such a deeper minimum in 1 of 28 (by 7% of its binding). Cells about twice as large moved 10 barriers by 0.05 eV on average (1.5% of their mean, but 45% of the smallest), and their binding energies by up to 7%, though the cases that depend most on the k-mesh weren't among them. In 4 cases VASP, on the same structures, differed by up to 0.02 eV in the barrier (at most 8%) and up to 0.13 eV in the binding energy (29% of that one).", "definitions": "A minimum counts if the guest has pulled none of the sheet's atoms from its place and lies within 3.2 Å of the defect's axis, or else only where no other was found. A landing is the lowest such one that an atom dropped from that side relaxed into, which can lie within the sheet, or at which the proposed paths stopped at over 2.1 Å from the middle on that side, if the way from there has the same top. A barrier is the path's top over that landing, so it leaves out the energy to get away again afterwards. The binding energy is the free atom's and the empty sheet's, less that of the deepest minimum that counts, which needn't lie on the path. A height is over the sheet's middle plane, as that lies about the atom. The solid metal is fcc Ni.", "doubts": ["Some of these results are doubtful; see the notes after them."], "empty_sheet": {"cell": "Mo27S52", "unstrained_lattice_constant_A": 3.172, "faces_are_alike": true, "widest_straight_channel_radius_to_the_nuclei_A": 1.73, "cell_moment_muB": {"r²SCAN+rVV10": 0.0, "HSE06+rVV10": 0.0, "rev-vdW-DF2": 0.0, "RPBE": 0.0}, "highest_filled_and_lowest_empty_level_from_the_upper_vacuum_eV": {"r²SCAN+rVV10": [-6.07, -4.88], "HSE06+rVV10": [-6.38, -4.7]}, "about": "This is the lowest form that was found from starts near the plain cut. One whose atoms have hopped to other sites could be lower.", "largest_move_as_the_opening_relaxed_A": 0.18}, "free_atom_moment_muB": {"r²SCAN+rVV10": 2.0, "HSE06+rVV10": 2.0, "rev-vdW-DF2": 2.0, "RPBE": 2.0}, "outcome": "In r²SCAN+rVV10 the cell's moment is 0 μB at the upper landing and 2 at the top, so the barrier assumes that the spin changes freely on the way.", "energies": {"barrier_from_above_eV": {"r²SCAN+rVV10": 2.2, "HSE06+rVV10": 2.39, "rev-vdW-DF2": 2.19, "RPBE": 2.5}, "binding_energy_eV": {"r²SCAN+rVV10": 3.95, "HSE06+rVV10": 3.29, "rev-vdW-DF2": 4.17, "RPBE": 3.36}, "top_over_the_free_atom_eV": {"r²SCAN+rVV10": -1.75, "HSE06+rVV10": -0.89, "rev-vdW-DF2": -1.98, "RPBE": -0.87}, "deepest_minimum_over_the_solid_metal_eV": {"r²SCAN+rVV10": 0.9}, "top_over_the_solid_metal_eV": {"r²SCAN+rVV10": 3.1}, "deepest_minimum_over_an_adatom_on_the_perfect_sheet_eV": {"r²SCAN+rVV10": -0.67, "HSE06+rVV10": -0.98, "rev-vdW-DF2": -0.75, "RPBE": -0.72}, "top_over_an_adatom_on_the_perfect_sheet_eV": {"r²SCAN+rVV10": 1.52, "HSE06+rVV10": 1.42, "rev-vdW-DF2": 1.44, "RPBE": 1.78}}, "agreement": {"barrier_from_above": "The 4 functionals span 0.31 eV (14% of r²SCAN+rVV10's value), and agree on the sign.", "binding_energy": "The 4 functionals span 0.88 eV (22% of r²SCAN+rVV10's value), and agree on the sign.", "top_over_the_free_atom": "The 4 functionals span 1.11 eV (63% of r²SCAN+rVV10's value), and agree on the sign."}, "rates": {"about": "log₁₀ of the passages a second of an atom at the upper landing, by Arrhenius's law with an assumed, and not calculated, attempt frequency of 10¹³ per second. It leaves out getting away on the far side, and the atom's leaving by easier ways.", "at_100_C": {"r²SCAN+rVV10": -16.7, "HSE06+rVV10": -19.3, "rev-vdW-DF2": -16.6, "RPBE": -20.8, "spread_in_decades": 4.2}, "at_400_C": {"r²SCAN+rVV10": -3.5, "HSE06+rVV10": -4.9, "rev-vdW-DF2": -3.4, "RPBE": -5.7, "spread_in_decades": 2.3}}, "landing_from_above": {"height_A": 1.78, "nearest_neighbours_A": {"Mo": [2.47, 2.47, 2.47]}, "guest_hirshfeld_moment_muB": 0.0, "guest_bader_charge_e": 0.03, "largest_move_of_a_sheet_atom_A": 0.07, "cell_moment_muB": {"r²SCAN+rVV10": 0.0, "HSE06+rVV10": 0.0, "rev-vdW-DF2": 0.0, "RPBE": 0.0}, "highest_filled_and_lowest_empty_level_from_the_upper_vacuum_eV": {"r²SCAN+rVV10": [-5.86, -4.65], "HSE06+rVV10": [-6.19, -4.46]}}, "top_of_the_path": {"height_A": -0.56, "nearest_neighbours_A": {"Mo": [2.18, 2.18, 2.18]}, "guest_hirshfeld_moment_muB": 0.3, "guest_bader_charge_e": -0.49, "largest_move_of_a_sheet_atom_A": 0.48, "cell_moment_muB": {"r²SCAN+rVV10": 0.0, "HSE06+rVV10": 2.0, "rev-vdW-DF2": 0.0, "RPBE": 0.0}, "about_the_moments": "On the finer k-mesh r²SCAN+rVV10 gives the cell 2.0 μB, so these moments, and the splitting of any levels, come partly from the coarser one.", "highest_filled_and_lowest_empty_level_from_the_upper_vacuum_eV": {"r²SCAN+rVV10": [-5.49, -5.15], "HSE06+rVV10": [-5.92, -4.98]}, "energy_of_bending_the_sheet_alone_eV": 2.59}, "path": {"about": "From above to below, in r²SCAN+rVV10, without the finer mesh. Energies count from the landing from above, and the images' include the smearing's entropy.", "steps": [{"minimum_eV": 0.0, "height_A": 1.78, "nearest_neighbours_A": {"Mo": [2.47, 2.47, 2.47]}}, {"hop": "climbed", "top_eV": 2.2, "images_height_A": [1.78, 1.35, 0.7, 0.09, -0.56, -1.29, -1.78], "images_eV": [0.0, 0.87, 2.02, 2.05, 2.2, 1.06, 0.0], "images_cell_moment_muB": [0.0, 0.0, 2.0, 0.0, 2.0, 0.0, 0.0]}, {"minimum_eV": 0.0, "height_A": -1.78, "nearest_neighbours_A": {"Mo": [2.47, 2.47, 2.47]}}], "crosses_this_far_from_the_axis_A": 0.0}, "structures": {"about": "Cartesian positions in Å, from r²SCAN+rVV10, of the guest and of 24 of the sheet's atoms about its way.", "cell": [[14.276, 8.242, 0.0], [-14.276, 8.242, 0.0], [0.0, 0.0, 17.0]], "empty": ["Mo 3.12 -1.80 0.00", "Mo 1.43 0.82 0.00", "S 3.05 0.02 1.55", "S 3.05 0.02 -1.55", "Mo 4.71 0.92 0.00", "Mo -1.43 0.82 0.00", "Mo -3.15 3.62 0.00", "S -1.54 2.63 1.55", "S -1.54 2.63 -1.55", "Mo 0.00 3.60 0.00", "S 1.54 2.63 1.55", "S 1.54 2.63 -1.55", "Mo 3.15 3.62 0.00", "Mo -1.56 -4.54 0.00", "Mo -3.12 -1.80 0.00", "S -1.51 -2.65 1.55", "S -1.51 -2.65 -1.55", "Mo 1.56 -4.54 0.00", "Mo 0.00 -1.65 0.00", "S 1.51 -2.65 1.55", "S 1.51 -2.65 -1.55", "Mo -4.71 0.92 0.00", "S -3.05 0.02 1.55", "S -3.05 0.02 -1.55"], "landing_from_above": ["Ni 0.00 0.00 1.77", "Mo 3.13 -1.81 0.00", "Mo 1.49 0.86 -0.01", "S 3.07 0.01 1.56", "S 3.08 0.00 -1.56", "Mo 4.72 0.92 0.00", "Mo -1.49 0.86 -0.01", "Mo -3.15 3.63 0.00", "S -1.55 2.65 1.56", "S -1.54 2.67 -1.56", "Mo 0.00 3.61 0.00", "S 1.55 2.65 1.56", "S 1.54 2.67 -1.56", "Mo 3.15 3.63 0.00", "Mo -1.57 -4.55 0.00", "Mo -3.13 -1.81 0.00", "S -1.52 -2.67 1.56", "S -1.54 -2.67 -1.56", "Mo 1.57 -4.55 0.00", "Mo 0.00 -1.72 -0.01", "S 1.52 -2.67 1.56", "S 1.54 -2.67 -1.56", "Mo -4.72 0.92 0.00", "S -3.07 0.01 1.56", "S -3.08 0.00 -1.56"], "top_of_the_path": ["Ni 0.00 0.04 -0.58", "Mo 3.13 -1.80 -0.02", "Mo 1.86 1.04 -0.04", "S 3.21 0.00 1.58", "S 3.25 0.02 -1.61", "Mo 4.83 0.91 0.00", "Mo -1.86 1.04 -0.04", "Mo -3.20 3.71 0.00", "S -1.61 2.75 1.57", "S -1.64 2.78 -1.60", "Mo 0.00 3.60 -0.03", "S 1.61 2.75 1.57", "S 1.64 2.78 -1.60", "Mo 3.20 3.71 0.00", "Mo -1.61 -4.62 0.00", "Mo -3.13 -1.80 -0.02", "S -1.59 -2.76 1.57", "S -1.59 -2.80 -1.60", "Mo 1.61 -4.62 0.00", "Mo 0.00 -2.08 -0.04", "S 1.59 -2.76 1.57", "S 1.59 -2.80 -1.60", "Mo -4.83 0.91 0.00", "S -3.21 0.00 1.58", "S -3.25 0.02 -1.61"]}, "notes_on_the_results": {"doubts": ["The top is a crossing of two electronic states, and not a smooth saddle. Other functionals would put that crossing elsewhere, so their single points there are probably too low."]}, "run_times": ["relaxation with r²SCAN+rVV10 in our DFT code (3 atoms): 6 s on 8 vCPUs (AMD EPYC).", "starting structures, relaxed by the learned potential PET-MAD-S 1.6 (79 atoms): 47 s on 4 vCPUs (AMD EPYC).", "r²SCAN+rVV10 relaxations in our DFT code, with searches for lower electronic states, 17 runs (79 to 80 atoms): 88 to 493 s each on 16 vCPUs (AMD EPYC).", "a search for resting places and paths, by the learned potential PET-MAD-S 1.6 (80 atoms): 888 s on 8 vCPUs (AMD EPYC).", "r²SCAN+rVV10 climbing elastic band in our DFT code, with a search for lower electronic states at its top, 2 runs (80 atoms): 1,056 to 4,524 s each on 16 vCPUs (AMD EPYC).", "single points in our DFT code, with searches for lower electronic states, by r²SCAN+rVV10, rev-vdW-DF2, RPBE, 4 runs (1 to 80 atoms): 107 to 1,283 s each on 16 vCPUs (AMD EPYC, Intel Xeon).", "HSE06+rVV10 single point in our DFT code, started from r²SCAN+rVV10's, with searches for lower electronic states, 4 runs (1 to 80 atoms): 30 to 88 s each on one H200.", "single points in our DFT code, with searches for lower electronic states, by r²SCAN+rVV10 (79 atoms): 596 s on 16 vCPUs (AMD EPYC).", "r²SCAN+rVV10 relaxation of the solid metal in our DFT code (1 atoms): 8 s on 8 vCPUs (AMD EPYC)."]}